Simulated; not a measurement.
{"property": "core-level binding energies and their shifts (XPS)", "surface": "amorphous HfO₂ with 6.7 OH per nm²", "species": "imidazole (imidazole), adsorbed whole. 1 of its N is bonded to 1 Hf of the surface. It donates 1 hydrogen bond.", "structure_from": "r²SCAN+rVV10 in our DFT code relaxed it, after a search with a learned potential. It's the lowest structure found in which the adsorbate stays whole, and its reactions, which may lead lower, weren't searched for. In that functional it lies at -1.52 eV from the clean slab and the free adsorbate.", "series": ["Core levels after adsorption of aromatic rings on amorphous HfO₂ with 6.7 OH per nm², changing the ring", "Core levels after adsorption of imidazole on hydroxylated amorphous oxides, changing the oxide"], "slab": "The slab was cut from a glass that the learned potential PET-MAD-S 1.6 quenched from the melt, and that r²SCAN+rVV10 relaxed to zero stress. Its lower part is held, and carries three split water molecules. That potential placed the water, and annealed the slab, and r²SCAN+rVV10 then chose among several forms. Here its cell has 63 O, 28 Hf, 18 H, 3 C and 2 N in all, on 1.19 nm², which makes 0.84 of the added species per nm². This is one patch of 1.2 nm² of one glass, whose sites differ from each other and from other patches'.", "definition": "A binding energy is the energy that takes one electron out of that atom's core shell, with the other electrons relaxed and the nuclei held, as in the main line of an X-ray photoelectron spectrum (XPS). It counts from the clean face's vacuum level, with the substrate's own lines held where they are on the clean face, as spectra are aligned in practice. A measured spectrum counts from the sample's Fermi level, and so lies several eV lower, so it's the distances between the lines here, the substrate's included, that compare with one. A shift is this line less the other, so that a positive one is a higher binding energy. Its initial-state part is the change in the depth of the shell's Kohn–Sham level without a hole, and its final-state part is the rest, which is negative where the hole is better screened. Satellites, multiplets and vibrations are left out.", "method": "Plane-wave PAW DFT in VASP 6.6.1, in r²SCAN, HSE06 and PBEsol, all on that one structure, with a cutoff of 450 eV, real-space projectors, Gaussian smearing of 0.05 eV, the Γ point, and the Coulomb kernel cut off across the vacuum. The PAW files are O, Hf_sv_GW, H, C and N_GW. Each energy is the difference of two self-consistent total energies, with and without the hole (ΔSCF). The hole is spherical and has no spin, and the rest of the core is frozen. The runs have no spin. The electron leaves the slab. Our own classical correction turns the thin slab, with a hole in every cell, into a thick solid with one hole. It treats the hole as a charge in a layered dielectric (after Komsa and Pasquarello, Phys. Rev. Lett. 110, 095505, 2013), whose permittivity is the slab's own answer to a field in r²SCAN. With a hole the bands' fillings are held, with few or no empty bands, so VASP's warnings of too few bands and of their order are expected. The energy is minimised until a step gains under 3 meV, or for at most 16 steps (twice, if those still gain over 30), in PBEsol from the ground state's orbitals, and then in each other functional from the last one's. That aims at the state which grows out of the ground state, though where the hole pulls an empty level down, electrons can drift into it. Charges are Bader's, from critic2, and count the hole's own. They're only a rough guide to a shift, since a hole makes its atom's basin swell, and the border between two atoms of one element moves easily. So a species' gain of Bader electrons overstates what the hole draws from the slab, most of all where its atom is bonded to the surface. A bond here is a distance within about 0.4 Å of the sum of two covalent radii.", "scale": "The calculation gives only differences, so each functional is made to match one measured line of each element, which no shift depends on: N 1s at 405.52 eV in NH3 gas (as given by Jana and Herbert, 2023); C 1s at 290.84 eV in CH4 gas (as given by Wang and Chong, 2025); Hf 4f7/2 at 14.2 eV from the Fermi level in hafnium (as given by the X-Ray Data Booklet), with HSE06 made to match r²SCAN on HfCl4 gas instead; O 1s at 539.9 eV in H2O gas (as given by Ozaki et al., 2016). ", "known_errors": "Our lab check was on OH, water and small molecules on oxides, half of them on TiO₂. r²SCAN missed 14 measured shifts between two lines of one element in one sample by 0.30 eV on average, or 11% of their mean size (HSE06 by 0.31 eV and PBEsol by 0.29 eV), and by 1.1 at most, and had the right sign in 14 of the 14 of 0.2 eV or more. It missed 4 distances between lines of unlike elements by 0.34 eV on average, or 0.16% (HSE06 by 0.26 eV and PBEsol by 0.53 eV), and by 0.5 at most. That met our own marks. It had no case like this one, with such a species on this sort of substrate, so these values' errors may be larger. A transition metal's own line in a compound is less sure: r²SCAN missed 6 measured shifts of Ti, Cr, Fe and Co between gases by 0.45 eV on average, or 18% (HSE06 by 0.30 eV). The scale of Hf is set in a metallic crystal, and carries over to other materials less well. On such scales r²SCAN's binding energies of gases were off from measurements by -0.1 to +0.1 eV for Sn, -1.2 to -0.3 eV for Ti, -1.1 to -0.3 eV for Cr, +0.3 to +0.4 eV for Fe and +0.2 to +0.9 eV for Co (at most 0.3%), and no other element was tested. A distance between such a line and another element's has that error too, and shifts between like compounds should be surer. On the molecules by which we chose the PAW files, r²SCAN's shifts differed on average from those of all-electron PySCF, whose whole core relaxes, by 0.04 eV for N (1%; 8 molecules; 0.02 eV in the final-state part alone), 0.05 eV for C (1%; 10 molecules; 0.03 eV in the final-state part alone), 0.04 eV for Hf (2%; 3 molecules; 0.25 eV in the final-state part alone) and 0.03 eV for O (2%; 8 molecules; 0.05 eV in the final-state part alone). In tests on a few insulators and semiconductors, a line moved by 0.03 eV on average and 0.16 at most with the holes twice as far apart, at the same coverage (21 holes, in PBEsol); by 0.03 eV on average and 0.10 at most with a thicker slab (9 holes, in PBEsol); by 0.01 eV on average and 0.08 at most with a finer k-mesh (15 holes, in PBEsol); by 0.03 eV on average and 0.13 at most with a cutoff of 600 eV and exact projectors (9 holes, in r²SCAN). Between our thin slabs of one compound, the distance of the substrate's own lines from each other varies by up to about 0.4 eV (0.7 in SrTiO₃). No shift of a surface species from a free molecule was checked against measurements, and such a one also has the error of the face's vacuum level. The lines are for this coverage, and include the field of the species in the other cells. In three PBEsol tests outside metals, a quarter of the coverage moved a line by 0.14 to 0.37 eV, or 14 to 27% of the species' change to the vacuum level. A line also depends on its structure: bonds 0.02 Å shorter moved one molecule's Hf 4f by 0.22 eV.", "substrate": {"about": "Its own lines are of a hole on one atom near the clean slab's middle, which is only 6 Å under its outermost atoms, moved by their initial-state shifts to the mean of that element's atoms there.", "binding_energy_eV": {"Hf 4f7/2": {"r²SCAN": 20.53, "HSE06": 20.5, "PBEsol": 20.19}, "O 1s": {"r²SCAN": 534.35, "HSE06": 534.35, "PBEsol": 534.51}}, "standard_deviation_of_those_atoms'_levels_in_r²SCAN_eV": {"Hf": 0.2, "O": 0.3}, "electronic_permittivity_in_the_slab's_middle_in_r²SCAN": 4.4, "change_of_the_vacuum_level_from_the_clean_face's_in_r²SCAN_eV": -0.32}, "lines": [{"line": "N 1s", "atom": "N1", "which_is": "N in imidazole, bonded to 2 C, and to Hf of the surface", "atoms_like_it_with_itself": 1, "bond_lengths_ang": {"C": [1.32, 1.38], "surface Hf": [2.45]}, "height_over_the_clean_face's_outermost_heavy_atom_ang": -1.5, "binding_energy_eV": {"r²SCAN": 404.02, "HSE06": 404.1, "PBEsol": 404.04}, "shifts": [{"from": "free imidazole's N bonded to 2 C", "eV": {"r²SCAN": -0.31, "HSE06": -0.29, "PBEsol": -0.4}, "initial-state_part_in_r²SCAN_eV": 1.21, "final-state_part_in_r²SCAN_eV": -1.52}], "in_r²SCAN": {"bader_charge_without_and_with_the_hole_e": [-1.33, -1.18], "species'_gain_of_bader_electrons_with_the_hole": 0.16, "correction_for_the_hole's_images_already_included_eV": 2.65}}, {"line": "C 1s", "atom": "C2", "which_is": "C in imidazole, bonded to H, C and N", "atoms_like_it_with_itself": 1, "bond_lengths_ang": {"H": [1.08], "C": [1.37], "N": [1.38]}, "height_over_the_clean_face's_outermost_heavy_atom_ang": -1.1, "binding_energy_eV": {"r²SCAN": 290.15, "HSE06": 290.23, "PBEsol": 290.13}, "shifts": [{"from": "free imidazole's C bonded to H, C and N (the one at 290.84 eV in r²SCAN, 1.37 and 1.37 Å from its heavy neighbours)", "eV": {"r²SCAN": -0.69, "HSE06": -0.66, "PBEsol": -0.8}, "initial-state_part_in_r²SCAN_eV": 0.68, "final-state_part_in_r²SCAN_eV": -1.37}], "in_r²SCAN": {"bader_charge_without_and_with_the_hole_e": [0.35, -0.77], "species'_gain_of_bader_electrons_with_the_hole": 0.14, "correction_for_the_hole's_images_already_included_eV": 2.69}}, {"line": "C 1s", "atom": "C3", "which_is": "C in imidazole, bonded to H, C and N", "atoms_like_it_with_itself": 1, "bond_lengths_ang": {"H": [1.08], "C": [1.37], "N": [1.38]}, "height_over_the_clean_face's_outermost_heavy_atom_ang": -0.5, "binding_energy_eV": {"r²SCAN": 290.54, "HSE06": 290.6, "PBEsol": 290.51}, "shifts": [{"from": "free imidazole's C bonded to H, C and N (the one at 291.27 eV in r²SCAN, 1.37 and 1.37 Å from its heavy neighbours)", "eV": {"r²SCAN": -0.74, "HSE06": -0.72, "PBEsol": -0.85}, "initial-state_part_in_r²SCAN_eV": 0.57, "final-state_part_in_r²SCAN_eV": -1.31}], "in_r²SCAN": {"bader_charge_without_and_with_the_hole_e": [0.42, -0.79], "species'_gain_of_bader_electrons_with_the_hole": 0.13, "correction_for_the_hole's_images_already_included_eV": 2.7}}, {"line": "N 1s", "atom": "N4", "which_is": "N in imidazole, bonded to H and 2 C", "atoms_like_it_with_itself": 1, "bond_lengths_ang": {"H": [1.01], "C": [1.35, 1.38]}, "hydrogen_bonds": ["donated to O, 2.22 Å from the H"], "height_over_the_clean_face's_outermost_heavy_atom_ang": -0.5, "binding_energy_eV": {"r²SCAN": 405.85, "HSE06": 405.93, "PBEsol": 405.8}, "shifts": [{"from": "free imidazole's N bonded to H and 2 C", "eV": {"r²SCAN": -0.88, "HSE06": -0.83, "PBEsol": -1.0}, "initial-state_part_in_r²SCAN_eV": 0.49, "final-state_part_in_r²SCAN_eV": -1.37}], "in_r²SCAN": {"bader_charge_without_and_with_the_hole_e": [-1.38, -1.35], "species'_gain_of_bader_electrons_with_the_hole": 0.15, "correction_for_the_hole's_images_already_included_eV": 2.7}}, {"line": "C 1s", "atom": "C5", "which_is": "C in imidazole, bonded to H and 2 N", "atoms_like_it_with_itself": 1, "bond_lengths_ang": {"H": [1.08], "N": [1.32, 1.35]}, "height_over_the_clean_face's_outermost_heavy_atom_ang": -1.0, "binding_energy_eV": {"r²SCAN": 291.18, "HSE06": 291.31, "PBEsol": 291.1}, "shifts": [{"from": "free imidazole's C bonded to H and 2 N", "eV": {"r²SCAN": -0.74, "HSE06": -0.69, "PBEsol": -0.85}, "initial-state_part_in_r²SCAN_eV": 0.69, "final-state_part_in_r²SCAN_eV": -1.43}], "in_r²SCAN": {"bader_charge_without_and_with_the_hole_e": [1.04, -0.2], "species'_gain_of_bader_electrons_with_the_hole": 0.15, "correction_for_the_hole's_images_already_included_eV": 2.67}}, {"line": "Hf 4f7/2", "atom": "Hf6", "which_is": "surface Hf bonded to 6 O, and to N of the species", "atoms_like_it_with_itself": 1, "bond_lengths_ang": {"O": [2.02, 2.07, 2.07, 2.11, 2.21, 2.3], "species N": [2.45]}, "height_over_the_clean_face's_outermost_heavy_atom_ang": -3.2, "binding_energy_eV": {"r²SCAN": 20.78, "HSE06": 20.76, "PBEsol": 20.41}, "shifts": [{"from": "the substrate's own line", "eV": {"r²SCAN": 0.25, "HSE06": 0.26, "PBEsol": 0.23}, "initial-state_part_in_r²SCAN_eV": 0.17, "final-state_part_in_r²SCAN_eV": 0.08}], "in_r²SCAN": {"bader_charge_without_and_with_the_hole_e": [2.63, 2.77], "correction_for_the_hole's_images_already_included_eV": 2.38}}], "agreement_of_the_functionals": {"shifts_whose_sign_they_agree_on": 6, "shifts_whose_sign_they_disagree_on": 0, "their_mean_span": "0.13 eV, or 21% of the shifts' mean size"}, "clean_face's_top_atoms'_binding_energies_in_r²SCAN_eV": ["Hf bonded to 6 O, 3.3 Å deep: 20.79", "Hf bonded to 7 O, 3.3 Å deep: 20.74"], "structure": {"about": "In Å, with z along the outward normal. The atoms with lines are numbered, and the rest of the species and the slab's nearest atoms follow.", "cell_ang": [[11.045, 0.0, 0.0], [-0.301, 10.819, 0.0], [0.0, 0.0, 24.0]], "atoms": ["N1 0.00 0.00 0.00", "C2 -0.38 1.28 0.34", "C3 0.67 1.92 0.94", "N4 1.69 1.00 0.99", "C5 1.25 -0.13 0.41", "Hf6 -0.94 -1.39 -1.78", "H -1.34 1.67 0.06", "H 0.78 2.93 1.31", "H 2.65 1.18 1.25", "H 1.87 -1.00 0.27", "O -1.92 -1.92 -3.47", "O -0.04 0.13 -2.87", "O 1.07 -1.90 -1.70", "O -2.46 -1.77 -0.37", "H 3.82 2.82 0.45", "O -2.32 0.33 -1.89", "O 4.42 2.08 0.27", "O -0.65 -3.64 -2.18", "H -3.50 1.20 1.50", "O -3.89 1.20 0.62", "H -2.56 -2.71 -0.13", "O -0.63 3.14 -2.26", "O -3.00 3.70 -1.17", "O 3.70 -0.34 -1.94", "H -3.10 3.27 -2.09", "Hf 1.89 -0.51 -3.07", "H -6.01 -1.86 0.45", "Hf -3.96 -0.28 -0.93", "O 2.89 3.50 -1.21", "H -3.25 3.60 1.99", "Hf -1.23 -3.66 -4.26", "Hf -1.42 1.55 -3.43", "Hf 4.01 1.76 -1.87", "O 3.44 -3.77 -1.17"]}, "run_times": ["the ground state of a slab in VASP, in PBEsol and then r²SCAN and then HSE06, with its answer to a field (114 atoms): 1,836 s on 16 vCPUs (AMD EPYC).", "a core hole of a slab in VASP, in PBEsol and then r²SCAN and then HSE06, 6 runs (114 atoms): 1,209 to 1,716 s each on 16 vCPUs (AMD EPYC)."]}